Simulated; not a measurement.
{"formula": "FeTi2O5", "space_group": "Cmcm", "property": "band gap", "method": {"name": "HSE06, without phonons or spin–orbit coupling", "program": "dft", "known_error": "In our tests on 44 magnetic insulators of 3d metals, HSE06 missed the measured gap, mostly an edge of absorption, by 0.7 eV on average, and was usually too wide."}, "notes": ["Whether the gap is direct is judged in the zone of the magnetic cell, which is twice as large as the crystal's primitive cell and folds its bands.", "The remaining notes are on the crystal's structure and ground state.", "r²SCAN+U can choose the wrong magnetic order, or give one to a crystal that really has none."], "values": {"band_gap_eV": 1.97, "gap_type": "indirect, but nearly direct", "least_direct_gap_eV": 2.0, "sizes_of_the_largest_moments_within_atomic_spheres_μB": {"Fe": 3.41}}, "structure": {"cell": {"a": 3.739, "b": 9.825, "c": 10.13}, "sites": [["Fe", "4c", 0, 0.1917, 0.25], ["Ti", "8f", 0, 0.1338, 0.5666], ["O", "4c", 0, 0.7939, 0.25], ["O", "8f", 0, 0.0455, 0.1116], ["O", "8f", 0, 0.3137, 0.0583]], "relaxed_in": "r²SCAN+U (U = 2.5 eV on Fe and 1.4 eV on Ti)", "starting_structure": "a calculated one from the Materials Project"}, "ground_state": {"method": "r²SCAN+U", "program": "dft", "energy_above_hull_meV_per_atom": 2, "band_gap_eV": 1.47, "magnetic_order": "antiferromagnetic"}, "run_times": {"this_property": ["HSE06 single point with band energies (32 atoms, 24 k-points, bands at 1 k-point, spin-polarised): 7.6 min on 16 vCPUs (AMD EPYC)."]}}